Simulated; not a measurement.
{"formula": "CrTiN2", "space_group": "R-3m", "property": "Bader charges", "method": {"name": "r²SCAN, with Bader's analysis of the density", "program": "our DFT code", "known_error": "In our tests on over 100 crystals, our DFT code's and VASP's mean charges of an element differed by 0.01 e in the median, and by about 0.3 e at most, in perchlorates, where our DFT code's match a calculation with all the electrons."}, "notes": ["A Bader charge is not an oxidation state: in a salt it's usually smaller, and in an alloy it also counts how the atoms share the space.", "Our own script averages the atoms' charges, and gives any maximum of the density on a bond between two like atoms of a non-metal or metalloid to those atoms.", "Electrons between the atoms, as in an electride, count as an atom's unless the density has a maximum there.", "The remaining notes are on the crystal's structure and ground state.", "r²SCAN can give a metal moments that are too large, or that the real one lacks, and can choose the wrong order."], "structure": {"cell": {"a": 2.993, "c": 14.196}, "sites": [["Cr", "3a", 0, 0, 0], ["Ti", "3b", 0, 0, 0.5], ["N", "6c", 0, 0, 0.252]], "relaxed_in": "r²SCAN", "starting_structure": "a calculated one from the Materials Project"}, "values": {"mean_charges_e": {"Cr": 1.55, "Ti": 1.87, "N": -1.71}, "mean_basin_volumes_Å3": {"Cr": 7.7, "Ti": 7.6, "N": 10.7}}, "ground_state": {"method": "r²SCAN", "program": "our DFT code", "energy_above_hull_meV_per_atom": 29, "magnetic_order": "ferrimagnetic"}, "run_times": {"this_property": ["Our DFT code, r²SCAN single point with Bader charges (4 atoms, 6,125 k-points, spin-polarised): 16 s on 16 vCPUs (AMD EPYC)."]}}